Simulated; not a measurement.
{"material": "amorphous SiO₂/largely crystalline HfO₂ with an oxide layer of 75% Ti and 25% Y", "family": "dipole layers between amorphous silica and largely crystalline hafnia", "design": {"dopant": "Ti", "codopant": "Y", "share": 25}, "added_cations_1e14_per_cm2": {"Ti": 5.44, "Y": 1.81}, "method": "Learned potentials made this structure. NEP89 quenched the two films, and PET-MAD relaxed them, and then, with every mass set to 25 u, melted the middle of the stack at 5000 K, held it at 3200 K for 4.5 ps, cooled it to 1400 K in 9 ps and then to 100 K, and relaxed it. r²SCAN at 500 eV (PAW, Γ point, dipole correction) then relaxed it for up to 12 steps, towards 0.12 eV/Å. Atoms tagged 0 stayed where the potentials put them, and those tagged 2 moved as one body. The undoped stacks' and crystalline oxides' values were calculated beforehand in the DFT code, with the same PAW files. A threshold shift is the vacuum step of a blank, which is the same stack with a layer of HfO₂, less this stack's.", "check_against_measurements": "This method missed its check: for six elements, differences between mean shifts were 0.32 V off, where 0.25 was allowed and predicting no change gives 0.44. That supports a large change's direction, and not its size. The other quantities are unchecked. Measured with Ti alone, in other stacks: about +0.25 V for 1 nm of its oxide (Maeng et al., Applied Physics Letters 96, 082905, 2010). Measured with Y alone, in other stacks: −0.14 V for 0.1 nm of its oxide, and −0.22 V for 0.7 nm (Zheng et al., IEEE Transactions on Electron Devices, 2022).", "limits": "There is no silicon channel, gate metal or fixed charge, and the layer was put at the interface by hand. The potentials have no explicit long-range electrostatics. PET-MAD's energies favour large dipoles more than r²SCAN's do, so it probably exaggerates differences between layers. The slab's free faces can set its gap. The melt's height is fixed by an assumed volume for each oxide, which the added thickness mostly repeats.", "note": "This is one small glass. Its step scatters from glass to glass by 0.6 to 1.2 V, depending on the layer, so only the mean of many is a prediction. A state's shares are as the DFT code divides it among the atoms, and another division would give other shares.", "zero_of_the_shifts": "The blank only adds HfO₂ to HfO₂, which should shift nothing, yet its vacuum step lies 0.26 ± 0.05 V from that of the stack with no layer, for an unknown cause. So the zero of these shifts is unsure by about that much, and those from the blank were mostly more negative than the measured ones. This layer's mean shift is negative from the blank and positive from the stack with no layer, so the calculation doesn't show which way it moves a threshold.", "threshold_shift_of_all_cells_V": {"mean": -0.105, "standard_error": 0.063, "cells": 127, "mean_from_the_stack_with_no_layer": 0.158}, "r2SCAN": {"vacuum_step_hafnia_less_silica_eV": -1.122, "slab_gap_eV": 3.037, "highest_filled_state_shares": {"Si": 0.0, "O": 0.95, "Hf": 0.05, "Ti": 0.0, "Y": 0.0}, "lowest_empty_state_shares": {"Si": 0.0, "O": 0.19, "Hf": 0.02, "Ti": 0.78, "Y": 0.0}, "threshold_shift_V": -0.038, "largest_force_left_eV_per_angstrom": 0.092, "dopants": {"Ti": {"effective_coordination_number": 4.11, "oxygen_bond_angstrom": 1.85, "share_of_its_oxygens_on_Si": 0.38, "share_of_its_oxygens_on_Hf": 0.57}, "Y": {"effective_coordination_number": 5.42, "oxygen_bond_angstrom": 2.274, "share_of_its_oxygens_on_Si": 0.73, "share_of_its_oxygens_on_Hf": 0.36}}, "Si_O_Si_bridges": 40, "oxygens_on_one_Si": 16, "O_O_bonds": 0}, "structure_from_the_learned_potentials": {"cell_angstrom": [10.5, 10.5, 29.0], "elements": "Si Si O O Si O Si O Si Si O O O O O O Si O O Si O O Si O O O O O Si O O O O Si O O Si Si O O Si O Si Si O O Si Si O O O O O O Si O O O O O O O Si O O Si O Si Si O O Si O O O O O O Hf O Hf O O O Hf O O O O O O O Hf O O Hf O O O Hf O Hf Hf Hf Hf O Hf O Hf Hf O Hf O O O O O Hf O O Hf Hf O O Hf Hf O O O O O O O O O Hf Hf O O O Hf O Hf Hf O Ti Ti O O Ti Ti O O O Y O O O Ti Y O O O O O O Ti", "tags": "01010000111000011101111001001111111001100001110001010110001110011110111022211112211121111122122211112122122121122121211221212111121112221121111211111111111111111111111", "positions_angstrom": [[4.026, 0.804, 5.998], [8.995, 5.129, 10.445], [7.85, 9.579, 5.152], [8.051, 6.245, 9.729], [6.425, 9.243, 5.91], [7.815, 1.216, 8.366], [9.622, 6.257, 5.828], [5.628, 2.714, 8.646], [6.156, 9.198, 9.849], [3.098, 2.338, 10.804], [1.814, 5.79, 12.114], [0.784, 2.546, 5.307], [5.471, 4.987, 5.359], [0.204, 5.222, 5.127], [9.85, 6.064, 7.446], [5.852, 7.706, 9.307], [8.269, 2.429, 11.496], [1.439, 9.92, 9.282], [6.724, 6.075, 7.42], [6.615, 6.302, 9.0], [10.032, 4.473, 9.383], [3.639, 3.761, 10.154], [0.65, 1.61, 12.224], [9.876, 7.841, 5.48], [8.093, 5.905, 5.318], [5.558, 0.137, 9.341], [2.8, 4.302, 5.247], [1.184, 4.244, 7.32], [6.953, 7.306, 13.679], [7.048, 1.624, 10.767], [1.507, 6.126, 9.294], [2.449, 1.747, 9.39], [9.785, 1.918, 11.338], [4.698, 4.021, 8.973], [5.708, 5.117, 9.554], [3.598, 0.368, 7.532], [8.024, 10.09, 8.276], [2.175, 6.58, 10.739], [6.243, 6.512, 12.425], [4.524, 2.376, 5.842], [1.084, 0.961, 5.611], [5.212, 10.276, 5.526], [9.383, 9.387, 5.722], [9.119, 9.08, 12.684], [0.129, 1.581, 13.768], [4.26, 1.526, 11.529], [1.238, 4.073, 5.708], [2.177, 0.593, 8.32], [4.113, 4.438, 7.499], [8.043, 10.222, 12.549], [6.049, 7.687, 5.511], [3.808, 6.543, 10.738], [2.629, 0.649, 5.13], [7.795, 9.417, 9.731], [4.799, 1.115, 16.044], [6.734, 9.429, 7.512], [9.28, 9.691, 7.327], [1.032, 0.646, 7.198], [8.063, 3.913, 10.942], [1.81, 2.664, 11.797], [1.941, 8.158, 11.016], [10.432, 10.447, 5.029], [4.257, 4.004, 5.942], [10.038, 8.93, 11.325], [9.793, 5.739, 11.676], [1.017, 9.448, 10.798], [10.062, 9.423, 14.029], [0.467, 5.274, 8.34], [6.447, 1.495, 9.255], [0.53, 10.116, 16.199], [0.884, 7.088, 14.294], [6.55, 6.152, 5.825], [5.456, 9.871, 23.159], [7.922, 8.452, 21.816], [2.906, 9.995, 23.272], [1.365, 3.032, 19.58], [8.539, 8.778, 18.356], [0.086, 1.336, 21.187], [2.808, 3.015, 17.855], [10.429, 10.022, 23.315], [9.758, 1.448, 22.962], [3.725, 10.341, 16.141], [0.233, 8.322, 21.35], [7.701, 2.344, 13.028], [9.525, 4.785, 22.829], [3.636, 6.566, 15.839], [9.315, 6.092, 18.741], [4.264, 4.758, 17.442], [4.118, 3.241, 19.424], [0.196, 4.845, 21.168], [3.018, 6.652, 23.2], [7.946, 4.6, 21.645], [5.225, 1.489, 19.272], [0.522, 3.111, 23.109], [8.391, 6.478, 23.29], [6.678, 10.056, 21.589], [4.021, 2.513, 16.284], [6.144, 8.71, 13.852], [5.438, 4.985, 21.198], [2.748, 5.801, 13.996], [5.486, 1.396, 21.353], [5.287, 8.203, 19.099], [4.161, 8.334, 22.71], [1.851, 3.107, 21.583], [7.832, 2.866, 17.52], [2.674, 8.361, 21.296], [1.562, 10.058, 21.666], [6.932, 5.032, 17.541], [4.213, 1.148, 22.963], [0.04, 1.485, 19.018], [1.535, 6.481, 19.48], [9.583, 8.127, 22.867], [0.331, 6.538, 23.171], [5.378, 8.388, 21.109], [2.751, 4.899, 21.356], [6.246, 8.4, 17.273], [5.739, 1.838, 23.971], [5.521, 4.84, 19.129], [8.598, 1.034, 18.358], [8.608, 3.058, 23.671], [6.887, 6.426, 21.773], [0.271, 4.91, 19.088], [7.997, 0.968, 22.241], [6.638, 2.983, 19.148], [4.28, 5.035, 22.864], [7.997, 6.922, 17.657], [9.082, 2.239, 15.838], [3.513, 0.922, 18.525], [6.745, 6.7, 19.582], [3.437, 3.112, 23.034], [1.146, 10.263, 19.401], [6.83, 3.444, 15.61], [1.158, 4.575, 14.186], [5.51, 6.864, 23.147], [2.691, 1.243, 21.442], [1.644, 6.562, 21.602], [5.35, 4.891, 15.717], [6.258, 10.144, 19.519], [5.969, 4.391, 23.651], [4.289, 4.597, 14.133], [2.164, 10.053, 17.621], [4.242, 6.468, 19.21], [2.748, 6.535, 17.816], [6.798, 2.905, 22.731], [1.488, 7.989, 16.923], [7.628, 10.048, 17.593], [10.482, 5.646, 13.386], [1.307, 0.18, 11.808], [6.02, 1.099, 17.263], [8.284, 3.23, 14.516], [4.783, 7.47, 11.934], [1.662, 4.737, 17.55], [8.31, 10.235, 15.94], [8.498, 7.614, 13.226], [4.744, 8.452, 15.449], [6.514, 6.494, 15.073], [3.565, 8.592, 18.144], [9.522, 3.36, 18.434], [0.177, 8.178, 15.59], [5.98, 0.492, 12.638], [5.471, 9.137, 11.325], [9.255, 7.284, 16.118], [1.302, 1.608, 17.465], [3.737, 7.57, 13.395], [5.511, 0.865, 14.657], [8.972, 4.8, 14.142], [9.862, 0.49, 15.138]]}, "structure_after_r2SCAN": {"cell_angstrom": [10.5, 10.5, 29.0], "elements": "Si Si O O Si O Si O Si Si O O O O O O Si O O Si O O Si O O O O O Si O O O O Si O O Si Si O O Si O Si Si O O Si Si O O O O O O Si O O O O O O O Si O O Si O Si Si O O Si O O O O O O Hf O Hf O O O Hf O O O O O O O Hf O O Hf O O O Hf O Hf Hf Hf Hf O Hf O Hf Hf O Hf O O O O O Hf O O Hf Hf O O Hf Hf O O O O O O O O O Hf Hf O O O Hf O Hf Hf O Ti Ti O O Ti Ti O O O Y O O O Ti Y O O O O O O Ti", "tags": "01010000111000011101111001001111111001100001110001010110001110011110111022211112211121111122122211112122122121122121211221212111121112221121111211111111111111111111111", "positions_angstrom": [[4.026, 0.804, 5.998], [9.002, 5.201, 10.439], [7.85, 9.579, 5.152], [8.046, 6.295, 9.711], [6.425, 9.243, 5.91], [7.815, 1.216, 8.366], [9.622, 6.257, 5.828], [5.628, 2.714, 8.646], [6.15, 9.22, 9.83], [3.073, 2.38, 10.763], [1.817, 5.868, 12.118], [0.784, 2.546, 5.307], [5.471, 4.987, 5.359], [0.204, 5.222, 5.127], [9.85, 6.064, 7.446], [5.836, 7.723, 9.307], [8.261, 2.497, 11.492], [1.452, 9.938, 9.287], [6.724, 6.075, 7.42], [6.608, 6.32, 8.994], [10.024, 4.491, 9.393], [3.638, 3.79, 10.13], [0.628, 1.701, 12.166], [9.876, 7.841, 5.48], [8.093, 5.905, 5.318], [5.566, 0.163, 9.331], [2.8, 4.302, 5.247], [1.184, 4.244, 7.32], [6.907, 7.518, 13.661], [7.03, 1.719, 10.757], [1.482, 6.159, 9.286], [2.426, 1.779, 9.36], [9.762, 1.964, 11.275], [4.712, 4.031, 8.964], [5.714, 5.129, 9.558], [3.598, 0.368, 7.532], [8.024, 10.09, 8.276], [2.142, 6.632, 10.72], [6.213, 6.672, 12.437], [4.524, 2.376, 5.842], [1.084, 0.961, 5.611], [5.212, 10.276, 5.526], [9.383, 9.387, 5.722], [9.082, 9.237, 12.644], [0.105, 1.762, 13.704], [4.206, 1.546, 11.504], [1.238, 4.073, 5.708], [2.177, 0.593, 8.32], [4.113, 4.438, 7.499], [8.008, 10.37, 12.476], [6.049, 7.687, 5.511], [3.771, 6.606, 10.66], [2.629, 0.649, 5.13], [7.788, 9.419, 9.73], [4.756, 1.402, 15.98], [6.734, 9.429, 7.512], [9.28, 9.691, 7.327], [1.032, 0.646, 7.198], [8.082, 4.006, 10.999], [1.784, 2.746, 11.732], [1.889, 8.202, 11.034], [10.432, 10.447, 5.029], [4.257, 4.004, 5.942], [10.005, 9.042, 11.302], [9.807, 5.88, 11.63], [0.999, 9.512, 10.8], [10.019, 9.619, 13.982], [0.467, 5.274, 8.34], [6.458, 1.514, 9.249], [0.475, 10.375, 16.14], [0.849, 7.268, 14.237], [6.55, 6.152, 5.825], [5.385, 10.22, 23.092], [7.85, 8.8, 21.75], [2.835, 10.343, 23.205], [1.323, 3.359, 19.502], [8.472, 9.075, 18.303], [0.008, 1.688, 21.116], [2.762, 3.321, 17.796], [10.358, 10.371, 23.248], [9.686, 1.797, 22.896], [3.664, 10.647, 16.091], [0.155, 8.659, 21.285], [7.715, 2.434, 13.031], [9.454, 5.134, 22.763], [3.626, 6.835, 15.803], [9.243, 6.376, 18.665], [4.198, 5.038, 17.412], [4.067, 3.552, 19.38], [0.128, 5.176, 21.097], [2.946, 7.001, 23.133], [7.875, 4.949, 21.579], [5.172, 1.806, 19.202], [0.45, 3.46, 23.042], [8.319, 6.826, 23.223], [6.606, 10.405, 21.522], [4.01, 2.821, 16.228], [6.12, 8.935, 13.837], [5.374, 5.32, 21.137], [2.731, 6.013, 14.008], [5.414, 1.744, 21.287], [5.239, 8.531, 19.037], [4.09, 8.683, 22.644], [1.78, 3.456, 21.516], [7.806, 3.171, 17.472], [2.602, 8.71, 21.23], [1.491, 10.406, 21.599], [6.85, 5.357, 17.489], [4.142, 1.497, 22.896], [-0.002, 1.81, 18.948], [1.47, 6.811, 19.409], [9.512, 8.476, 22.8], [0.259, 6.886, 23.104], [5.294, 8.745, 21.04], [2.68, 5.248, 21.289], [6.188, 8.712, 17.206], [5.667, 2.187, 23.904], [5.459, 5.147, 19.079], [8.553, 1.345, 18.285], [8.537, 3.406, 23.604], [6.816, 6.775, 21.706], [0.223, 5.23, 19.017], [7.925, 1.316, 22.174], [6.585, 3.286, 19.069], [4.209, 5.384, 22.798], [7.935, 7.227, 17.592], [9.056, 2.488, 15.789], [3.457, 1.256, 18.453], [6.697, 7.041, 19.529], [3.366, 3.461, 22.967], [1.105, 10.599, 19.343], [6.814, 3.721, 15.587], [1.158, 4.747, 14.218], [5.438, 7.213, 23.08], [2.62, 1.592, 21.375], [1.573, 6.91, 21.535], [5.315, 5.154, 15.715], [6.22, 10.475, 19.457], [5.898, 4.739, 23.584], [4.29, 4.844, 14.113], [2.112, 10.363, 17.553], [4.206, 6.791, 19.138], [2.703, 6.845, 17.77], [6.727, 3.254, 22.665], [1.491, 8.283, 16.824], [7.578, 10.354, 17.533], [10.496, 5.778, 13.35], [1.289, 0.256, 11.801], [5.961, 1.373, 17.201], [8.232, 3.438, 14.466], [4.734, 7.547, 11.856], [1.613, 5.062, 17.485], [8.245, 10.499, 15.87], [8.448, 7.795, 13.195], [4.682, 8.745, 15.397], [6.5, 6.74, 15.069], [3.511, 8.918, 18.108], [9.484, 3.671, 18.367], [0.159, 8.413, 15.507], [5.929, 0.592, 12.611], [5.457, 9.196, 11.299], [9.235, 7.563, 16.08], [1.245, 1.912, 17.388], [3.71, 7.744, 13.323], [5.47, 1.101, 14.604], [8.956, 4.992, 14.086], [9.803, 0.722, 15.075]]}, "run_times": ["melt and quench of 2 cells with the learned potential PET-MAD, 64 runs (167 atoms): 3,027 to 7,310 s each on 4 vCPUs (AMD EPYC, Intel Xeon).", "r²SCAN relaxation, 128 runs (167 atoms): 113 to 884 s each on 16 vCPUs (AMD EPYC, Intel Xeon).", "HSE06 single point, 4 runs (167 atoms): 478 to 940 s each on 16 vCPUs (AMD EPYC, Intel Xeon)."]}